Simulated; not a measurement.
{"material": "amorphous SiO₂/largely crystalline HfO₂ with an oxide layer of 75% Y and 25% Sr", "family": "dipole layers between amorphous silica and largely crystalline hafnia", "design": {"dopant": "Sr", "codopant": "Y", "share": 75}, "added_cations_1e14_per_cm2": {"Sr": 1.81, "Y": 5.44}, "method": "Learned potentials made this structure. NEP89 quenched the two films, and PET-MAD relaxed them, and then, with every mass set to 25 u, melted the middle of the stack at 5000 K, held it at 3200 K for 4.5 ps, cooled it to 1400 K in 9 ps and then to 100 K, and relaxed it. r²SCAN at 500 eV (PAW, Γ point, dipole correction) then relaxed it for up to 12 steps, towards 0.12 eV/Å. Atoms tagged 0 stayed where the potentials put them, and those tagged 2 moved as one body. The undoped stacks' and crystalline oxides' values were calculated beforehand in the DFT code, with the same PAW files. A threshold shift is the vacuum step of a blank, which is the same stack with a layer of HfO₂, less this stack's.", "check_against_measurements": "This method missed its check: for six elements, differences between mean shifts were 0.32 V off, where 0.25 was allowed and predicting no change gives 0.44. That supports a large change's direction, and not its size. The other quantities are unchecked. Measured with Sr alone, in other stacks: the most negative of five caps of unknown dose (Kirsch et al., Applied Physics Letters, 2008), whose shifts were 0.25 to 0.6 V in size (Sivasubramani et al., VLSI Symposium 2007). Measured with Y alone, in other stacks: −0.14 V for 0.1 nm of its oxide, and −0.22 V for 0.7 nm (Zheng et al., IEEE Transactions on Electron Devices, 2022).", "limits": "There is no silicon channel, gate metal or fixed charge, and the layer was put at the interface by hand. The potentials have no explicit long-range electrostatics. PET-MAD's energies favour large dipoles more than r²SCAN's do, so it probably exaggerates differences between layers. The slab's free faces can set its gap. The melt's height is fixed by an assumed volume for each oxide, which the added thickness mostly repeats.", "note": "This is one small glass. Its step scatters from glass to glass by 0.6 to 1.2 V, depending on the layer, so only the mean of many is a prediction. A state's shares are as the DFT code divides it among the atoms, and another division would give other shares.", "zero_of_the_shifts": "The blank only adds HfO₂ to HfO₂, which should shift nothing, yet its vacuum step lies 0.26 ± 0.05 V from that of the stack with no layer, for an unknown cause. So the zero of these shifts is unsure by about that much, and those from the blank were mostly more negative than the measured ones.", "threshold_shift_of_all_cells_V": {"mean": -0.587, "standard_error": 0.08, "cells": 128, "mean_from_the_stack_with_no_layer": -0.322}, "r2SCAN": {"vacuum_step_hafnia_less_silica_eV": -1.849, "slab_gap_eV": 4.053, "highest_filled_state_shares": {"Si": 0.03, "O": 0.96, "Hf": 0.0, "Y": 0.01, "Sr": 0.0}, "lowest_empty_state_shares": {"Si": 0.0, "O": 0.41, "Hf": 0.59, "Y": 0.0, "Sr": 0.0}, "threshold_shift_V": -0.063, "largest_force_left_eV_per_angstrom": 0.098, "dopants": {"Sr": {"effective_coordination_number": 6.39, "oxygen_bond_angstrom": 2.575, "share_of_its_oxygens_on_Si": 0.38, "share_of_its_oxygens_on_Hf": 0.62}, "Y": {"effective_coordination_number": 5.04, "oxygen_bond_angstrom": 2.261, "share_of_its_oxygens_on_Si": 0.68, "share_of_its_oxygens_on_Hf": 0.46}}, "Si_O_Si_bridges": 40, "oxygens_on_one_Si": 16, "O_O_bonds": 0}, "structure_from_the_learned_potentials": {"cell_angstrom": [10.5, 10.5, 29.0], "elements": "Si Si O O O O Si Si O Si Si Si O O Si O O O O O Si Si Si O Si Si O O Si Si O Si O O O O O Si Si O O O O O O O O O O O Si O Si O O O Si O O O Si O O O O O O O O Si Si O O O O O O O O Hf Hf O Hf Hf O O Hf O O Hf Hf O O O Hf O O O O O O O Hf O O Hf Hf Hf Hf O O Hf Hf O O O Hf Hf O O O O O O Hf O O Hf Hf O O O O Hf O O Hf O O O Hf O Hf O O Y Sr O O O O Y O Y O Y O O Sr O Y Y O", "tags": "0101000101110111110101010110000011101111000110111011010110100001100110101222221122222221122112121212111111122221122122211121221212122111112211111111111111111111111", "positions_angstrom": [[0.085, 1.847, 6.187], [0.959, 7.988, 9.125], [5.733, 1.923, 8.849], [9.368, 2.24, 12.141], [9.48, 2.924, 5.556], [9.494, 8.159, 6.127], [8.336, 3.964, 6.182], [4.027, 0.232, 12.801], [6.788, 7.422, 5.897], [2.661, 1.773, 15.018], [6.896, 2.071, 9.962], [2.771, 1.954, 10.744], [6.843, 3.628, 5.608], [5.508, 10.062, 12.814], [1.77, 9.894, 11.34], [1.474, 2.677, 11.29], [3.219, 9.471, 12.108], [9.277, 7.947, 13.562], [8.656, 5.58, 6.078], [6.896, 7.76, 12.527], [0.212, 9.227, 6.478], [10.441, 3.156, 11.4], [4.4, 2.756, 8.454], [7.523, 4.92, 12.878], [8.275, 7.118, 6.559], [8.735, 7.012, 9.647], [0.865, 10.417, 12.522], [4.267, 8.167, 5.116], [3.259, 9.254, 5.866], [3.869, 7.798, 8.234], [1.657, 8.867, 5.754], [5.261, 3.991, 5.869], [6.858, 1.59, 13.686], [7.902, 5.84, 10.372], [10.41, 3.904, 15.038], [4.216, 2.88, 5.244], [1.202, 8.6, 10.605], [6.877, 0.456, 12.538], [3.545, 7.676, 15.372], [3.512, 3.014, 9.772], [1.594, 2.156, 5.638], [10.28, 0.24, 5.991], [2.362, 7.375, 8.662], [4.678, 7.984, 9.612], [4.495, 7.285, 14.107], [8.092, 7.309, 8.179], [8.315, 1.652, 9.302], [3.861, 1.575, 11.912], [6.844, 3.512, 10.682], [3.715, 9.208, 7.436], [6.881, 5.003, 11.379], [8.74, 8.254, 10.733], [5.203, 6.975, 5.795], [5.391, 5.602, 11.524], [8.313, 3.641, 7.763], [3.599, 0.656, 14.287], [8.356, 8.409, 12.3], [0.012, 2.103, 7.788], [10.328, 6.828, 9.301], [4.516, 6.73, 7.234], [3.172, 1.799, 5.915], [5.078, 5.465, 5.169], [3.427, 1.845, 7.526], [0.184, 4.373, 12.523], [9.981, 3.581, 9.896], [3.462, 0.288, 5.358], [4.916, 3.97, 7.481], [2.248, 0.501, 10.223], [6.623, 0.929, 11.051], [9.313, 2.744, 8.657], [1.044, 4.161, 13.908], [0.502, 9.185, 8.096], [1.443, 0.917, 15.64], [4.31, 4.268, 22.072], [1.833, 2.513, 23.829], [4.642, 6.018, 23.883], [9.892, 2.511, 23.884], [1.834, 6.016, 23.83], [2.853, 0.859, 18.104], [7.251, 4.749, 16.963], [3.2, 9.515, 22.356], [7.082, 9.517, 23.828], [5.787, 7.764, 23.458], [0.536, 4.26, 23.459], [4.31, 0.766, 22.072], [1.782, 7.766, 21.871], [0.535, 7.762, 23.458], [9.023, 4.287, 17.902], [8.527, 2.536, 20.256], [0.538, 0.761, 23.459], [8.45, 9.514, 22.356], [9.13, 1.043, 15.091], [6.163, 5.847, 18.383], [9.562, 0.763, 22.071], [4.475, 2.114, 17.969], [7.032, 7.762, 21.871], [10.161, 8.035, 19.147], [1.833, 9.513, 23.829], [0.26, 0.247, 18.496], [7.084, 6.017, 23.831], [7.481, 8.304, 17.889], [2.282, 9.487, 20.135], [7.211, 0.966, 15.658], [3.141, 6.097, 20.17], [5.919, 5.218, 15.478], [1.408, 7.564, 19.819], [2.231, 4.195, 19.75], [3.199, 6.018, 22.357], [5.785, 0.764, 23.459], [4.642, 9.514, 23.883], [7.08, 2.513, 23.828], [5.763, 9.497, 17.465], [9.234, 9.416, 18.13], [9.893, 6.012, 23.881], [1.782, 4.265, 21.873], [8.207, 10.029, 12.657], [8.449, 2.511, 22.357], [8.45, 6.012, 22.356], [4.64, 2.518, 23.884], [8.012, 9.554, 20.097], [3.139, 2.415, 20.224], [10.264, 9.025, 16.425], [9.56, 4.26, 22.072], [5.387, 0.917, 16.608], [3.2, 2.517, 22.356], [7.032, 0.764, 21.872], [0.646, 5.538, 19.692], [5.785, 4.266, 23.46], [9.491, 4.313, 19.746], [7.03, 4.266, 21.873], [8.331, 5.98, 20.226], [1.782, 0.767, 21.872], [9.561, 7.763, 22.069], [7.034, 7.485, 19.645], [0.684, 2.924, 19.336], [2.339, 7.565, 18.09], [7.127, 1.142, 19.607], [7.539, 2.994, 15.955], [4.311, 7.766, 22.07], [9.892, 9.512, 23.883], [1.704, 0.888, 19.74], [8.31, 6.092, 15.977], [4.135, 6.363, 18.308], [5.158, 8.05, 19.025], [1.938, 5.439, 14.269], [8.531, 3.285, 13.838], [10.129, 2.275, 16.967], [6.222, 2.75, 18.666], [7.932, 0.588, 17.774], [6.856, 9.427, 15.637], [2.064, 8.28, 15.155], [6.929, 7.073, 14.645], [4.191, 8.761, 16.456], [1.931, 9.599, 17.02], [3.579, 6.273, 16.289], [4.868, 7.676, 11.687], [3.603, 4.287, 18.276], [2.172, 2.93, 13.934], [0.183, 6.579, 15.787], [5.383, 0.322, 19.035], [10.262, 9.952, 14.272], [3.982, 4.694, 14.791], [3.557, 2.737, 16.012]]}, "structure_after_r2SCAN": {"cell_angstrom": [10.5, 10.5, 29.0], "elements": "Si Si O O O O Si Si O Si Si Si O O Si O O O O O Si Si Si O Si Si O O Si Si O Si O O O O O Si Si O O O O O O O O O O O Si O Si O O O Si O O O Si O O O O O O O O Si Si O O O O O O O O Hf Hf O Hf Hf O O Hf O O Hf Hf O O O Hf O O O O O O O Hf O O Hf Hf Hf Hf O O Hf Hf O O O Hf Hf O O O O O O Hf O O Hf Hf O O O O Hf O O Hf O O O Hf O Hf O O Y Sr O O O O Y O Y O Y O O Sr O Y Y O", "tags": "0101000101110111110101010110000011101111000110111011010110100001100110101222221122222221122112121212111111122221122122211121221212122111112211111111111111111111111", "positions_angstrom": [[0.085, 1.847, 6.187], [0.955, 7.98, 9.11], [5.733, 1.923, 8.849], [9.379, 2.237, 12.124], [9.48, 2.924, 5.556], [9.494, 8.159, 6.127], [8.336, 3.964, 6.182], [4.015, 0.214, 12.748], [6.788, 7.422, 5.897], [2.629, 1.777, 14.929], [6.9, 2.059, 9.953], [2.764, 1.939, 10.696], [6.843, 3.628, 5.608], [5.493, 10.04, 12.774], [1.767, 9.897, 11.284], [1.46, 2.646, 11.242], [3.201, 9.46, 12.06], [9.304, 7.949, 13.503], [8.656, 5.58, 6.078], [6.898, 7.753, 12.47], [0.212, 9.227, 6.478], [10.44, 3.148, 11.36], [4.4, 2.756, 8.454], [7.52, 4.962, 12.867], [8.275, 7.118, 6.559], [8.75, 6.991, 9.626], [0.872, 10.471, 12.45], [4.267, 8.167, 5.116], [3.259, 9.254, 5.866], [3.869, 7.798, 8.234], [1.657, 8.867, 5.754], [5.261, 3.991, 5.869], [6.835, 1.58, 13.616], [7.931, 5.811, 10.351], [10.405, 3.94, 14.953], [4.216, 2.88, 5.244], [1.177, 8.592, 10.593], [6.858, 0.43, 12.488], [3.503, 7.689, 15.269], [3.51, 3.028, 9.762], [1.594, 2.156, 5.638], [10.28, 0.24, 5.991], [2.362, 7.375, 8.662], [4.681, 7.988, 9.599], [4.462, 7.285, 14.019], [8.092, 7.309, 8.179], [8.324, 1.647, 9.298], [3.859, 1.554, 11.857], [6.869, 3.483, 10.713], [3.715, 9.208, 7.436], [6.896, 5.001, 11.356], [8.753, 8.241, 10.699], [5.203, 6.975, 5.795], [5.404, 5.597, 11.477], [8.313, 3.641, 7.763], [3.577, 0.653, 14.227], [8.36, 8.393, 12.257], [0.012, 2.103, 7.788], [10.339, 6.803, 9.276], [4.516, 6.73, 7.234], [3.172, 1.799, 5.915], [5.078, 5.465, 5.169], [3.427, 1.845, 7.526], [0.182, 4.394, 12.438], [9.967, 3.598, 9.876], [3.462, 0.288, 5.358], [4.916, 3.97, 7.481], [2.26, 0.484, 10.156], [6.62, 0.881, 11.0], [9.313, 2.744, 8.657], [1.036, 4.175, 13.816], [0.502, 9.185, 8.096], [1.398, 0.938, 15.541], [4.214, 4.281, 21.966], [1.738, 2.526, 23.724], [4.547, 6.031, 23.778], [9.797, 2.524, 23.778], [1.738, 6.028, 23.724], [2.802, 0.846, 18.002], [7.185, 4.739, 16.898], [3.104, 9.528, 22.251], [6.987, 9.53, 23.722], [5.692, 7.777, 23.352], [0.44, 4.273, 23.353], [4.214, 0.779, 21.967], [1.687, 7.779, 21.765], [0.44, 7.774, 23.352], [8.947, 4.284, 17.825], [8.457, 2.554, 20.159], [0.443, 0.774, 23.353], [8.355, 9.527, 22.25], [9.092, 1.081, 15.028], [6.09, 5.862, 18.298], [9.467, 0.775, 21.966], [4.411, 2.124, 17.888], [6.937, 7.774, 21.765], [10.115, 8.07, 19.037], [1.738, 9.526, 23.724], [0.209, 0.262, 18.375], [6.988, 6.03, 23.725], [7.426, 8.324, 17.798], [2.222, 9.503, 20.057], [7.169, 0.984, 15.594], [3.086, 6.106, 20.066], [5.843, 5.202, 15.425], [1.348, 7.576, 19.706], [2.164, 4.208, 19.642], [3.103, 6.03, 22.251], [5.69, 0.777, 23.353], [4.546, 9.527, 23.777], [6.985, 2.526, 23.722], [5.707, 9.51, 17.364], [9.184, 9.424, 18.0], [9.798, 6.025, 23.775], [1.687, 4.277, 21.768], [8.196, 10.012, 12.621], [8.354, 2.524, 22.252], [8.354, 6.025, 22.25], [4.544, 2.531, 23.779], [7.942, 9.562, 20.005], [3.07, 2.426, 20.117], [10.212, 9.049, 16.3], [9.464, 4.273, 21.967], [5.345, 0.931, 16.528], [3.104, 2.53, 22.25], [6.937, 0.776, 21.766], [0.59, 5.561, 19.609], [5.689, 4.278, 23.354], [9.431, 4.336, 19.654], [6.934, 4.279, 21.768], [8.261, 5.992, 20.124], [1.687, 0.78, 21.766], [9.465, 7.776, 21.963], [6.964, 7.513, 19.553], [0.62, 2.939, 19.236], [2.307, 7.611, 17.998], [7.072, 1.156, 19.507], [7.493, 3.007, 15.865], [4.216, 7.779, 21.964], [9.797, 9.525, 23.777], [1.646, 0.891, 19.625], [8.242, 6.076, 15.894], [4.07, 6.379, 18.206], [5.1, 8.071, 18.926], [1.931, 5.46, 14.142], [8.51, 3.291, 13.793], [10.103, 2.309, 16.883], [6.167, 2.772, 18.554], [7.89, 0.604, 17.689], [6.814, 9.443, 15.558], [2.031, 8.302, 15.034], [6.861, 7.034, 14.564], [4.146, 8.78, 16.337], [1.872, 9.604, 16.904], [3.53, 6.297, 16.188], [4.852, 7.655, 11.648], [3.527, 4.301, 18.162], [2.149, 2.935, 13.85], [0.055, 6.678, 15.44], [5.327, 0.346, 18.95], [10.237, 10.028, 14.174], [3.932, 4.695, 14.719], [3.525, 2.732, 15.928]]}, "run_times": ["melt and quench of 2 cells with the learned potential PET-MAD, 64 runs (163 atoms): 2,223 to 6,086 s each on 4 vCPUs (AMD EPYC, Intel Xeon).", "r²SCAN relaxation, 128 runs (163 atoms): 107 to 1,267 s each on 16 vCPUs (AMD EPYC, Intel Xeon).", "HSE06 single point, 4 runs (163 atoms): 440 to 743 s each on 16 vCPUs (AMD EPYC)."]}